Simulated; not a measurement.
{"formula": "AgZr6N4", "space_group": "Cmcm", "property": "Bader charges", "method": {"name": "r²SCAN, with Bader's analysis of the density", "program": "our DFT code", "known_error": "In our tests on over 100 crystals, our DFT code's and VASP's mean charges of an element differed by 0.01 e in the median, and by about 0.3 e at most, in perchlorates, where our DFT code's match a calculation with all the electrons."}, "notes": ["Sites are numbered by element in the order of the structure's list, and are given only where an element's atoms differ by 0.05 e or more.", "A Bader charge is not an oxidation state: in a salt it's usually smaller, and in an alloy it also counts how the atoms share the space.", "Our own script averages the atoms' charges, and gives any maximum of the density on a bond between two like atoms of a non-metal or metalloid to those atoms.", "Electrons between the atoms, as in an electride, count as an atom's unless the density has a maximum there."], "structure": {"cell": {"a": 3.322, "b": 11.137, "c": 17.348}, "sites": [["Ag", "4c", 0, 0.1571, 0.25], ["Zr", "4a", 0, 0, 0], ["Zr", "4c", 0, 0.8555, 0.25], ["Zr", "8f", 0, 0.2776, 0.0785], ["Zr", "8f", 0, 0.4651, 0.6466], ["N", "8f", 0, 0.0947, 0.6201], ["N", "8f", 0, 0.3608, 0.5387]], "relaxed_in": "r²SCAN", "starting_structure": "a calculated one from the Alexandria database"}, "values": {"mean_charges_e": {"Ag": -1.96, "Zr": 1.64, "N": -1.97}, "charges_of_unlike_sites_e": {"Zr1": 1.83, "Zr2": 1.09, "Zr3": 1.86, "Zr4": 1.6}, "mean_basin_volumes_Å3": {"Ag": 26.2, "Zr": 13.7, "N": 13.0}}, "ground_state": {"method": "r²SCAN", "program": "our DFT code", "energy_above_hull_meV_per_atom": 37, "magnetic_order": "none"}, "run_times": {"this_property": ["Our DFT code, r²SCAN single point with Bader charges (22 atoms, 300 k-points): 22 s on 16 vCPUs (AMD EPYC)."]}}